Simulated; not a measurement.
{"formula": "Nb3VMn2", "space_group": "P4/mmm", "property": "Bader charges", "method": {"name": "r²SCAN, with Bader's analysis of the density", "program": "our DFT code", "known_error": "In our tests on over 100 crystals, our DFT code's and VASP's mean charges of an element differed by 0.01 e in the median, and by about 0.3 e at most, in perchlorates, where our DFT code's match a calculation with all the electrons."}, "notes": ["Sites are numbered by element in the order of the structure's list, and are given only where an element's atoms differ by 0.05 e or more.", "A Bader charge is not an oxidation state: in a salt it's usually smaller, and in an alloy it also counts how the atoms share the space.", "Our own script averages the atoms' charges, and gives any maximum of the density on a bond between two like atoms of a non-metal or metalloid to those atoms.", "Electrons between the atoms, as in an electride, count as an atom's unless the density has a maximum there."], "values": {"mean_charges_e": {"Nb": 0.43, "V": 0.19, "Mn": -0.74}, "charges_of_unlike_sites_e": {"Nb1": 0.71, "Nb2": 0.29}, "mean_basin_volumes_Å3": {"Nb": 15.5, "V": 12.8, "Mn": 14.5}}, "structure": {"cell": {"a": 3.072, "c": 9.34}, "sites": [["Nb", "1a", 0, 0, 0], ["Nb", "2g", 0, 0, 0.326], ["V", "1d", 0.5, 0.5, 0.5], ["Mn", "2h", 0.5, 0.5, 0.1619]], "relaxed_in": "r²SCAN", "starting_structure": "a calculated one from the Alexandria database"}, "ground_state": {"method": "r²SCAN", "program": "our DFT code", "energy_above_hull_meV_per_atom": 111, "magnetic_order": "none"}, "run_times": {"this_property": ["Our DFT code, r²SCAN single point with Bader charges (6 atoms, 972 k-points): 23 s on 4 vCPUs (AMD EPYC)."]}}